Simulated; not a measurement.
{"property": "hyperfine couplings of a paramagnetic defect, as ESR and ENDOR would see them", "host": "diamond", "formula": "C", "defect": "B on a site of C next to a vacancy of C", "symbol": "B_C–v_C", "charge": -1, "spin_S": "1", "method": "Every coupling is calculated by DFT, and not measured, in the plane-wave PAW program VASP 6.6.1 (a patched build), with the tensors as in Szász, Hornos, Marsman and Gali (Phys. Rev. B 88, 075202). Each is under its method's name: the screened hybrid HSE06; DD-PBE0, an unscreened hybrid with a share of 1/ε∞ = 0.173 of exact exchange (with ε∞ from r²SCAN in our DFT code); the meta-GGA r²SCAN; or the GGA PBEsol. With less exact exchange a trapped carrier tends to spread further. The cell has 216 sites, on r²SCAN's lattice from our DFT code, with the Γ point alone, a cutoff of 400 eV and the PAW files B and C. The starting structure and the spin came from an earlier search over sites, shapes and spins, in r²SCAN and HSE06 in our DFT code. HSE06 relaxed it at that spin, aiming at forces under 0.05 eV/Å. Each method was then made self-consistent at that one structure and spin, from HSE06's orbitals. The contact term includes VASP's perturbative term for the core's polarisation at B and C, which VASP finds with a GGA's potential in every method. The calculation is scalar-relativistic, with no spin–orbit coupling, and so has no g shift and no orbital term. It has no vibrations either. Nuclear spins, moments and abundances are from EasySpin's table, after Stone (IAEA INDC(NDS)-0658 and 0650).", "lab_check": "For nuclei other than transition-metal guests' own, the method passed its check against 73 measured couplings of 45 centres: HSE06's median error in a coupling's size was 7%, with 65 within 30%. DD-PBE0's was 7%, r²SCAN's 10% and PBEsol's 19%. HSE06's median error in 16 measured quadrupole couplings' sizes was 8%, and 58 of 71 centres had the point group of their source's model. Signs weren't checked, and many of the measured values were read from abstracts or from others' tables. Another 8 measured centres have no finished calculation.", "known_error": "In tests in HSE06 on a few centres, the largest coupling of the atom with the most spin changed by up to 7% in a cell twice as large (5 centres, in SiC, AlN, Si₃N₄ and HfO₂), by up to 3% with a higher cutoff and finer grids (9 centres), and by under 1% when relaxed further (10). In the first two of those tests, weaker couplings changed by up to 11% and 6%. All of those were at the Γ point. For five more centres in smaller cells of InGaZnO₄, In₂O₃ and ZnO, three of them at a mean-value point, the higher cutoff and finer grids changed none by over 4%. In narrower gaps the spin reaches further, and the errors are larger: for Se⁺ in Si, in PBEsol, 512 sites on a mesh changed the nearest Si's coupling by about 20%, and a weaker one by over a factor of two. Each PAW file was tested on a few small radicals or free ions, against all-electron X2C in PySCF in the same functional, with the coupling's operator by our own code. Each isotope below has VASP's error in a for the worst test with s-like spin, and for the worst with pure p or d spin, whose a comes from polarisation alone, where there was such a test. Those errors are percentages of the all-electron HSE06 value, and a positive one lies on the side away from zero. With p or d spin, much of r²SCAN's and PBEsol's difference from HSE06 in a is this error in the core's treatment, so b and the atoms' spins compare the functionals more fairly. The field gradients weren't tested in that way. Quadrupole couplings of B, Zn, Ga, Ge and In may be somewhat off. Searching 61 defects again, with three times the random moves, found a lower state at 7 of their 183 stable charges (4%).", "definitions": "Couplings are for H = S·A·I, with the state's whole spin S, and include the sign of the isotope's magnetic moment. The isotropic part a is the contact term. The axial part b is half of the dipolar principal value of largest size, so an axial tensor has a + 2b along its axis and a − b across it. At g = 2, 28.0 MHz splits a line by 1 mT. Vzz is the electric field gradient's principal value of largest size, and η is |Vxx − Vyy|/|Vzz|. In the methods other than HSE06, b and Vzz are from the principal values whose axes lie nearest to HSE06's. An atom's spin is the net spin, in electrons, of all the space that is nearer to it than to any other atom, so a vacancy's is shared among its neighbours. The parts by angular momentum are those within its PAW sphere, which misses much of a diffuse orbital and can take in some of a neighbour's. Places are in Å from the defect's middle. They and the axes are in the Cartesian frame of the primitive cell below. A small v is a vacancy.", "structure_in_HSE06": {"in_words": "One B lies on a 4-fold site of C, with 3 C at 1.57 Å. A 4-fold site of C is empty, 1.55 Å from the B.", "atoms_as_element_x_y_z_spin": ["B -0.45 -0.45 -0.45 -0.08", "C 0.50 -1.33 -1.33 0.01", "C -1.33 -1.33 0.50 0.01", "C -1.33 0.50 -1.33 0.01", "C 1.38 1.38 -0.52 0.54", "C 1.38 -0.52 1.38 0.54", "C -0.52 1.38 1.38 0.54"]}, "spin_on_all_atoms_by_element": {"HSE06": {"B": -0.08, "C": 2.08}, "DD-PBE0": {"B": -0.07, "C": 2.06}, "r²SCAN": {"B": -0.09, "C": 2.09}, "PBEsol": {"B": -0.03, "C": 2.03}}, "isotopes": {"¹¹B": {"I": "3/2", "γ/2π_MHz/T": 13.663, "Q_barn": 0.04059, "natural_abundance_percent": 80.1, "tests_on_radicals": {"with s-like spin": {"all_electron_a_in_HSE06_MHz": 375, "VASP's_error_percent": {"HSE06": 1, "r²SCAN": 2, "PBEsol": 4}}, "with pure p spin": {"all_electron_a_in_HSE06_MHz": -22.0, "VASP's_error_percent": {"HSE06": 99, "r²SCAN": -81, "PBEsol": 5}}, "VASP's_error_in_b_in_HSE06_percent": 2}}, "¹³C": {"I": "1/2", "γ/2π_MHz/T": 10.708, "natural_abundance_percent": 1.07, "tests_on_radicals": {"with s-like spin": {"all_electron_a_in_HSE06_MHz": 288, "VASP's_error_percent": {"HSE06": 1, "r²SCAN": 9, "PBEsol": 5}}, "with pure p spin": {"all_electron_a_in_HSE06_MHz": 83.2, "VASP's_error_percent": {"HSE06": 5, "r²SCAN": 40, "PBEsol": 19}}, "VASP's_error_in_b_in_HSE06_percent": 3}}}, "about_the_shells": "No symmetry was imposed on the runs. The approximate point group has those of the crystal's operations that keep the nearby atoms within 0.07 Å (0.2 Å in a flexible network, if its bonds match), and the main spins and their couplings within 15%, in HSE06 or on a mesh if one was run. Spins and tensors are averaged over it, since the supercell and its k-point often have less symmetry than the defect. Where they split like nuclei by more than that, the group found is too low. A shell is the nuclei of one element that lie about as far from the defect's middle and whose principal values match within about 5% of the largest, by symmetry or by chance. Its values are their mean, and its place, neighbours and axis are those of one of them. Only the defect's own atoms, those with the most spin and the most strongly coupled are given, and none that lies nearly as close to the defect's image in the next cell. The values are for one frozen structure, whose spin can be gathered on fewer atoms than ESR finds. A real centre that hops or tunnels between like distortions shows their average, and one on another of the host's sites may differ.", "approximate_point_group": "C3v", "shells": [{"nucleus": "¹¹B", "count": 1, "role": "the defect's own", "place_Å": "-0.45 -0.45 -0.45", "from_the_nearest_atom_with_the_most_spin_Å": 2.58, "neighbours": "3 C at 1.57 Å", "spin_on_each_atom": {"HSE06": -0.075, "DD-PBE0": -0.066, "r²SCAN": -0.091, "PBEsol": -0.027}, "spin_in_its_sphere_in_HSE06": {"s": -0.007, "p": -0.048}, "isotropic_a_MHz": {"HSE06": -11.9, "DD-PBE0": -11.0, "r²SCAN": -16.6, "PBEsol": -6.43}, "core's_part_of_a_in_HSE06_MHz": 3.75, "axial_b_MHz": {"HSE06": -1.98, "DD-PBE0": -1.76, "r²SCAN": -2.42, "PBEsol": -0.81}, "principal_values_in_HSE06_MHz": [-15.9, -9.92, -9.92], "axis_of_b_in_HSE06": "0.58 0.58 0.58", "quadrupole_coupling_eQVzz/h_MHz": {"HSE06": 4.24, "DD-PBE0": 4.21, "r²SCAN": 4.11, "PBEsol": 4.01}, "η_in_HSE06": 0.0}, {"nucleus": "¹³C", "count": 3, "role": "the one with the most spin in HSE06", "place_Å": "1.38 1.38 -0.52", "neighbours": "3 C at 1.50 to 1.51 Å", "spin_on_each_atom": {"HSE06": 0.544, "DD-PBE0": 0.532, "r²SCAN": 0.547, "PBEsol": 0.491}, "spin_in_its_sphere_in_HSE06": {"s": 0.046, "p": 0.319}, "isotropic_a_MHz": {"HSE06": 132, "DD-PBE0": 126, "r²SCAN": 149, "PBEsol": 110}, "core's_part_of_a_in_HSE06_MHz": -32.3, "axial_b_MHz": {"HSE06": 28.9, "DD-PBE0": 28.4, "r²SCAN": 30.1, "PBEsol": 25.9}, "principal_values_in_HSE06_MHz": [190, 103, 103], "axis_of_b_in_HSE06": "-0.57 -0.57 0.58"}, {"nucleus": "¹³C", "count": 6, "place_Å": "3.13 1.34 -2.23", "from_the_nearest_atom_with_the_most_spin_Å": 2.45, "neighbours": "4 C at 1.54 to 1.55 Å", "spin_on_each_atom": {"HSE06": 0.03, "DD-PBE0": 0.03, "r²SCAN": 0.032, "PBEsol": 0.031}, "spin_in_its_sphere_in_HSE06": {"s": 0.004, "p": 0.019}, "isotropic_a_MHz": {"HSE06": 14.2, "DD-PBE0": 13.9, "r²SCAN": 15.7, "PBEsol": 13.2}, "core's_part_of_a_in_HSE06_MHz": -1.84, "axial_b_MHz": {"HSE06": 2.02, "DD-PBE0": 2.02, "r²SCAN": 2.12, "PBEsol": 1.98}, "principal_values_in_HSE06_MHz": [18.2, 12.2, 12.1], "axis_of_b_in_HSE06": "-0.60 -0.52 0.61"}, {"nucleus": "¹³C", "count": 3, "place_Å": "3.12 3.12 -0.45", "from_the_nearest_atom_with_the_most_spin_Å": 2.46, "neighbours": "4 C at 1.54 to 1.56 Å", "spin_on_each_atom": {"HSE06": 0.028, "DD-PBE0": 0.028, "r²SCAN": 0.03, "PBEsol": 0.028}, "spin_in_its_sphere_in_HSE06": {"s": 0.004, "p": 0.018}, "isotropic_a_MHz": {"HSE06": 13.3, "DD-PBE0": 13.0, "r²SCAN": 14.9, "PBEsol": 12.3}, "core's_part_of_a_in_HSE06_MHz": -1.71, "axial_b_MHz": {"HSE06": 1.89, "DD-PBE0": 1.88, "r²SCAN": 2.0, "PBEsol": 1.83}, "principal_values_in_HSE06_MHz": [17.1, 11.5, 11.3], "axis_of_b_in_HSE06": "0.60 0.60 -0.54"}, {"nucleus": "¹³C", "count": 3, "place_Å": "2.21 0.43 2.21", "from_the_nearest_atom_with_the_most_spin_Å": 1.51, "neighbours": "4 C at 1.51 to 1.56 Å", "spin_on_each_atom": {"HSE06": -0.005, "DD-PBE0": -0.004, "r²SCAN": -0.008, "PBEsol": 0.0}, "spin_in_its_sphere_in_HSE06": {"s": -0.003, "p": -0.012}, "isotropic_a_MHz": {"HSE06": -9.27, "DD-PBE0": -8.54, "r²SCAN": -9.51, "PBEsol": -6.98}, "core's_part_of_a_in_HSE06_MHz": 1.13, "axial_b_MHz": {"HSE06": 0.67, "DD-PBE0": 0.68, "r²SCAN": 0.69, "PBEsol": 0.68}, "principal_values_in_HSE06_MHz": [-10.1, -9.8, -7.94], "axis_of_b_in_HSE06": "0.70 0.17 0.70"}, {"nucleus": "¹³C", "count": 6, "place_Å": "0.45 -1.34 2.23", "from_the_nearest_atom_with_the_most_spin_Å": 1.5, "neighbours": "4 C at 1.50 to 1.55 Å", "spin_on_each_atom": {"HSE06": 0.003, "DD-PBE0": 0.004, "r²SCAN": 0.0, "PBEsol": 0.009}, "spin_in_its_sphere_in_HSE06": {"s": -0.002, "p": -0.008}, "isotropic_a_MHz": {"HSE06": -6.97, "DD-PBE0": -6.32, "r²SCAN": -7.19, "PBEsol": -4.91}, "core's_part_of_a_in_HSE06_MHz": 0.67, "axial_b_MHz": {"HSE06": 1.06, "DD-PBE0": 1.08, "r²SCAN": 1.08, "PBEsol": 1.11}, "principal_values_in_HSE06_MHz": [-8.26, -7.81, -4.85], "axis_of_b_in_HSE06": "0.39 0.69 -0.61"}], "zero_field_splitting": {"about": "It's for H = D(Sz² − S(S+1)/3) + E(Sx² − Sy²), and has only the electrons' magnetic dipole interaction, in one spin-polarised determinant. That leaves out spin–orbit coupling, which matters beside heavier atoms, or where two spins share one atom or a diatomic. It isn't corrected for spin contamination, which can change it by tens of per cent. A D or an E under about 150 MHz can be wholly the supercell's, and where E is near D/3, D's sign means little. Unless symmetry makes it zero, a small E beside a large D is rough, and is given only as a bound. It missed its check against 8 measured centres in diamond, SiC and h-BN: HSE06's median error in D's size was 42%, with 6 too large, and PBEsol's was 23%.", "D_MHz": {"HSE06": 4361, "DD-PBE0": 4134, "r²SCAN": 4473, "PBEsol": 3458}, "size_of_E_MHz": {"HSE06": 0, "DD-PBE0": 0, "r²SCAN": 0, "PBEsol": 0}, "axis_in_HSE06": "0.58 0.58 0.58"}, "agreement_between_methods": {"about": "Each is against HSE06. The overlap is 1 − Σ|s − s′|/Σ(|s| + |s′|) over all atoms, and is 1 where their spins are the same. The counts and the mean are over the shells above that have a principal value of 5 MHz or more in HSE06, and the mean is of the changes' sizes, in the principal value whose axis lies nearest to that of HSE06's largest.", "DD-PBE0": {"overlap_of_the_atoms'_spins": 0.98, "shells_with_the_same_sign_of_a": "6 of 6", "same_strongest_shell": true, "mean_change_in_the_largest_principal_value_percent": 5}, "r²SCAN": {"overlap_of_the_atoms'_spins": 0.98, "shells_with_the_same_sign_of_a": "6 of 6", "same_strongest_shell": true, "mean_change_in_the_largest_principal_value_percent": 12}, "PBEsol": {"overlap_of_the_atoms'_spins": 0.93, "shells_with_the_same_sign_of_a": "6 of 6", "same_strongest_shell": true, "mean_change_in_the_largest_principal_value_percent": 20}}, "host_crystal": {"space_group": "Fd-3m", "primitive_cell_Å": ["0.0000 1.7799 -1.7799", "-1.7799 -1.7799 0.0000", "0.0000 1.7799 1.7799"], "supercell_matrix": [[-3, 0, 3], [-3, 0, -3], [-3, -6, -3]], "nearest_image_Å": 10.7}, "run_times": ["a rough start in PBEsol or PBEsol+U, an HSE06 relaxation, and the couplings in HSE06 and then in the three other methods, in VASP (215 atoms): 1,596 s on 16 vCPUs (Intel Xeon)."]}